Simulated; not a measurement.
{"formula": "Tl3SmY2Se6", "space_group": "C2/m", "property": "orbital make-up of the electronic states", "method": {"name": "r²SCAN+rVV10, with Löwdin's projections of the states", "program": "our DFT code", "known_error": "In our tests on 61 crystals, our DFT code and VASP agreed within 0.05 eV on a centre and 1 point on a share nine times in ten, but another choice of orbitals often changes a share by 10 to 60% of itself, and typically moves a centre by 0.1 eV, or by 0.3 for an early metal's d and 0.7 for a metal's p."}, "notes": ["Our DFT code projects the states on free atoms' orbitals, made orthogonal by Löwdin's method, and our own script averages over energy, so counts and shares are approximate.", "A shell's centre is the mean energy of the middle 80% of its filled states, over all its element's atoms, and its marks are the means around their 10% and 90% points. Its count includes its share of the bonds, so a formally empty shell has one too.", "Energies are from the valence-band top, and states are counted down to −17 eV. A shell may have gaps between its marks, so its centre is a mean and needn't be a level. Weight in a distant band can pull a mark far out, and the centre too.", "The shares of the highest filled and the lowest empty state are means over any states that are degenerate with them. Those within 0.3 eV can differ, since a flatter band nearby can outweigh that state.", "The rest of the states lies in shells that aren't named, such as most elements' outer s, or in no orbital, as between the atoms. Most metals' empty p shells aren't projected on, so their neighbours' counts and shares take in part of that weight.", "The d shells of Sm and Y are wide enough to take in part of the neighbours' states, so their weight in the filled states can be too high.", "These states are calculated without spin–orbit coupling, which would split Se 4p and Tl 6p.", "The remaining notes are on the crystal's structure and ground state.", "Sm is calculated as trivalent, with its 4f electrons held in the core, so their moment and levels are left out. Its PAW file is pslibrary's, regenerated with an added f projector that was set by agreement with VASP.", "Sm's empty 4f level may really lie below the conduction band, and narrow the gap.", "The gap in r²SCAN+rVV10 is typically 20 to 30% too narrow, by our tests.", "The ground state's values with spin–orbit coupling are our DFT code's without it, plus the changes that VASP finds in r²SCAN, since our DFT code can't add it with our PAW files that hold 4f electrons in the core."], "structure": {"cell": {"a": 7.218, "b": 12.5, "c": 8.054, "beta": 107.38}, "sites": [["Tl", "2a", 0, 0, 0], ["Tl", "4g", 0, 0.3346, 0], ["Sm", "2d", 0, 0.5, 0.5], ["Y", "4h", 0, 0.1668, 0.5], ["Se", "4i", 0.2307, 0, 0.7068], ["Se", "8j", 0.2384, 0.331, 0.7082]], "relaxed_in": "r²SCAN+rVV10", "starting_structure": "a calculated one from the Alexandria database"}, "values": {"filled_shells": {"Tl 6s": {"electrons_per_atom": 1.9, "centre_eV": -4.95, "lower_mark_eV": -6.4, "upper_mark_eV": -1.5}, "Tl 6p": {"electrons_per_atom": 0.9, "centre_eV": null, "lower_mark_eV": null, "upper_mark_eV": -2.2}, "Sm 5d": {"electrons_per_atom": 1.8, "centre_eV": null, "lower_mark_eV": null, "upper_mark_eV": -1.8}, "Y 4d": {"electrons_per_atom": 1.8, "centre_eV": null, "lower_mark_eV": null, "upper_mark_eV": -1.8}, "Se 4p": {"electrons_per_atom": 4.7, "centre_eV": -2.66, "lower_mark_eV": -4.3, "upper_mark_eV": -1.5}}, "shares_within_0.3_eV_of_the_valence_band_top_percent": {"Se 4p": 75, "Tl 6s": 21, "Y 4d": 1, "Tl 6p": 1, "the rest": 2}, "shares_within_0.3_eV_of_the_conduction_band_bottom_percent": {"Y 4d": 42, "Sm 5d": 26, "Tl 6p": 12, "Se 4p": 10, "the rest": 10}, "shares_of_the_highest_filled_state_percent": {"Se 4p": 77, "Tl 6s": 22, "the rest": 1}, "shares_of_the_lowest_empty_state_percent": {"Y 4d": 50, "Sm 5d": 29, "Se 4p": 10, "the rest": 10}}, "ground_state": {"method": "r²SCAN+rVV10", "program": "our DFT code", "energy_above_hull_meV_per_atom": 1, "magnetic_order_without_4f_moments": "none"}, "notes_on_the_results": {"notes": ["Part of Tl 6p lies far down, among the s bands, which pull its lower mark down to −12.9 eV, and can pull its centre too, which comes out at −4.94 eV, so neither is given as a value.", "Part of Sm 5d lies far down, among the s bands, which pull its lower mark down to −11.3 eV, and can pull its centre too, which comes out at −3.59 eV, so neither is given as a value.", "Part of Y 4d lies far down, among the s bands, which pull its lower mark down to −11.5 eV, and can pull its centre too, which comes out at −3.58 eV, so neither is given as a value."]}, "run_times": {"this_property": ["Our DFT code, r²SCAN+rVV10 single point with density of states (12 atoms, 4×4×4 k-mesh, 648-point k-mesh for the density of states): 47 s on 16 vCPUs (Intel Xeon)."]}}